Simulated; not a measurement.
{"formula": "FeAs2O6", "space_group": "C2/m", "property": "Bader charges", "method": {"name": "r²SCAN+U (U = 2.5 eV on Fe), with Bader's analysis of the density", "program": "our DFT code", "known_error": "In our tests on over 100 crystals, our DFT code's and VASP's mean charges of an element differed by 0.01 e in the median, and by about 0.3 e at most, in perchlorates, where our DFT code's match a calculation with all the electrons."}, "notes": ["A Bader charge is not an oxidation state: in a salt it's usually smaller, and in an alloy it also counts how the atoms share the space.", "Our own script averages the atoms' charges, and gives any maximum of the density on a bond between two like atoms of a non-metal or metalloid to those atoms.", "The remaining notes are on the crystal's structure and ground state.", "In our tests on oxides, the gap in r²SCAN with a U missed measured ones by 0.5 eV on average, and was about as often too wide as too narrow.", "r²SCAN+U can choose the wrong magnetic order, or give one to a crystal that really has none.", "With a U, an order of the d orbitals can distort a crystal far more than it really does."], "caution": "The crystal's structure or ground state is in some doubt; see the notes after the results.", "structure": {"cell": {"a": 4.809, "b": 8.278, "c": 4.603, "beta": 90.14}, "sites": [["Fe", "2a", 0, 0, 0], ["As", "4h", 0, 0.3331, 0.5], ["O", "4i", 0.3658, 0, 0.2795], ["O", "8j", 0.1831, 0.1822, 0.7195]], "relaxed_in": "r²SCAN+U (U = 2.5 eV on Fe)", "starting_structure": "a calculated one, made by putting other elements into a structure from the Materials Project or the Crystallography Open Database and relaxing it with the learned potential PET-OMat"}, "values": {"mean_charges_e": {"Fe": 1.58, "As": 2.89, "O": -1.23}, "mean_basin_volumes_Å3": {"Fe": 9.9, "As": 5.8, "O": 11.7}}, "ground_state": {"method": "r²SCAN+U", "program": "our DFT code", "energy_above_hull_meV_per_atom": 0, "magnetic_order": "antiferromagnetic"}, "notes_on_the_results": {"notes": ["The remaining notes are on the crystal's structure and ground state.", "The crystal's structure is within 0.1 Å of space group P-31m.", "The crystal's relaxation began in space group P-31m with 9 atoms in the primitive cell, and didn't keep that symmetry.", "Learned potentials relaxed some other structures of this formula and put them higher, and DFT didn't calculate them, so one may still be lower."]}, "run_times": {"this_property": ["Our DFT code, r²SCAN+U single point with Bader charges (18 atoms, 192 k-points, spin-polarised): 18 s on 16 vCPUs (AMD EPYC)."]}}